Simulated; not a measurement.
{"formula": "AgPd2Te3", "space_group": "P-3m1", "property": "band gap", "method": {"name": "HSE06, without phonons or spin–orbit coupling, but for the values that name the coupling", "program": "dft", "known_error": "In our tests HSE06 closed several narrow gaps, of up to 0.3 eV, and an optical one of 0.75 eV. A zero can also be false where the real crystal has a lower symmetry."}, "notes": ["The calculation keeps the crystal's symmetry, so it could miss a gap that needs orbitals or charges to order, or atoms to pair.", "The remaining notes are on the crystal's structure and ground state.", "r²SCAN puts Cu's and Ag's filled d levels too high, so such a compound's gap is typically 0.6 to 1.1 eV too narrow, and can close."], "values": {"band_gap_eV": 0.0, "band_gap_with_spin_orbit_eV": 0.0}, "structure": {"cell": {"a": 8.017, "c": 5.237}, "sites": [["Ag", "2d", "1/3", "2/3", 0.3264], ["Pd", "1a", 0, 0, 0], ["Pd", "3e", 0.5, 0, 0], ["Te", "6i", 0.1752, 0.8248, 0.7502]], "relaxed_in": "r²SCAN", "starting_structure": "a calculated one from the Alexandria database"}, "ground_state": {"method": "r²SCAN", "program": "dft", "energy_above_hull_meV_per_atom": 30, "band_gap_eV": 0.0, "band_gap_with_spin_orbit_eV": 0.0, "magnetic_order": "none"}, "notes_on_the_results": {"notes": ["The valence and conduction bands overlap, by at least 0.38 eV.", "When HSE06 is made self-consistent with spin–orbit coupling, any gap is still under 0.05 eV."]}, "run_times": {"this_property": ["HSE06 single point with band energies (12 atoms, 60 k-points, bands at 12 k-points): 1.9 min on 16 vCPUs (Intel Xeon).", "HSE06 single point (12 atoms, 60 k-points): 44 s on 16 vCPUs (Intel Xeon).", "HSE06+SOC single point with band energies (12 atoms, 60 k-points, bands at 3 k-points): 15 min on 16 vCPUs (Intel Xeon).", "Together these used 4.7 vCPU-hours."]}}